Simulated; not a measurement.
{"formula": "Sr2PbCdCl8", "space_group": "P2/m", "property": "orbital make-up of the electronic states", "method": {"name": "r²SCAN+rVV10, with Löwdin's projections of the states", "program": "our DFT code", "known_error": "In our tests on 61 crystals, our DFT code and VASP agreed within 0.05 eV on a centre and 1 point on a share nine times in ten, but another choice of orbitals often changes a share by 10 to 60% of itself, and typically moves a centre by 0.1 eV, or by 0.3 for an early metal's d and 0.7 for a metal's p."}, "notes": ["Our DFT code projects the states on free atoms' orbitals, made orthogonal by Löwdin's method, and our own script averages over energy, so counts and shares are approximate.", "A shell's centre is the mean energy of the middle 80% of its filled states, over all its element's atoms, and its marks are the means around their 10% and 90% points. Its count includes its share of the bonds, so a formally empty shell has one too.", "In our tests against measurement (in arXiv:1505.05245 and arXiv:2007.11150), r²SCAN put the d states of Zn and Cd 1.6 to 3.2 eV too high.", "Energies are from the valence-band top, and states are counted down to −17 eV. A shell may have gaps between its marks, so its centre is a mean and needn't be a level. Weight in a distant band can pull a mark far out, and the centre too.", "The shares of the highest filled and the lowest empty state are means over any states that are degenerate with them. Those within 0.3 eV can differ, since a flatter band nearby can outweigh that state.", "The rest of the states lies in shells that aren't named, such as most elements' outer s, or in no orbital, as between the atoms. Most metals' empty p shells aren't projected on, so their neighbours' counts and shares take in part of that weight.", "The empty d shell of Sr is projected on for the shares, and not for the counts.", "The d shell of Sr is wide enough to take in part of the neighbours' states, so its weight in the filled states can be too high.", "These states are calculated without spin–orbit coupling, which would split Pb 6p.", "The remaining notes are on the crystal's structure and ground state.", "Without spin–orbit coupling, the gap in r²SCAN+rVV10 of a halide of Tl or Pb is typically about 10% too narrow.", "With spin–orbit coupling a gap in r²SCAN+rVV10 is usually too narrow, so it needn't be nearer the real one than the gap without."], "structure": {"cell": {"a": 6.376, "b": 8.621, "c": 6.487, "beta": 90.48}, "sites": [["Sr", "2i", 0, 0.258, 0], ["Pb", "1g", 0.5, 0, 0.5], ["Cd", "1h", 0.5, 0.5, 0.5], ["Cl", "2m", 0.2478, 0, 0.136], ["Cl", "2n", 0.2619, 0.5, 0.1647], ["Cl", "4o", 0.2656, 0.2698, 0.6409]], "relaxed_in": "r²SCAN+rVV10", "starting_structure": "a calculated one from the Alexandria database"}, "values": {"filled_shells": {"Pb 6s": {"electrons_per_atom": 2.0, "centre_eV": -5.7, "lower_mark_eV": -7.5, "upper_mark_eV": -0.3}, "Pb 6p": {"electrons_per_atom": 1.2, "centre_eV": null, "lower_mark_eV": null, "upper_mark_eV": -1.8}, "Cd 4d": {"electrons_per_atom": 10.0, "centre_eV": -6.83, "lower_mark_eV": -6.9, "upper_mark_eV": -6.4}, "Cl 3p": {"electrons_per_atom": 5.7, "centre_eV": -1.64, "lower_mark_eV": -2.9, "upper_mark_eV": -0.8}}, "shares_within_0.3_eV_of_the_valence_band_top_percent": {"Cl 3p": 78, "Pb 6s": 19, "Sr 4d": 1, "the rest": 1}, "shares_within_0.3_eV_of_the_conduction_band_bottom_percent": {"Pb 6p": 55, "Cl 3p": 12, "Sr 4d": 5, "the rest": 28}, "shares_of_the_highest_filled_state_percent": {"Cl 3p": 80, "Pb 6s": 19, "the rest": 1}, "shares_of_the_lowest_empty_state_percent": {"Pb 6p": 71, "Cl 3p": 11, "Sr 4d": 2, "the rest": 16}}, "ground_state": {"method": "r²SCAN+rVV10", "program": "our DFT code", "energy_above_hull_meV_per_atom": 72, "magnetic_order": "none"}, "notes_on_the_results": {"notes": ["Part of Pb 6p lies far down, among the s bands, which pull its lower mark down to −13.9 eV, and can pull its centre too, which comes out at −4.37 eV, so neither is given as a value."]}, "run_times": {"this_property": ["Our DFT code, r²SCAN+rVV10 single point with density of states, 2 runs (12 atoms, 48 k-points, 567-point k-mesh for the density of states): 39 to 79 s each on 16 vCPUs (Intel Xeon).", "Of these, the runs added for the analysis of the shells (methods run: r²SCAN+rVV10) used 10 vCPU-minutes.", "Of these, the runs added for the analysis of the band edges (methods run: r²SCAN+rVV10) used 21 vCPU-minutes.", "A calculation may also rest on runs that weren't added for it."]}}